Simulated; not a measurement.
{"formula": "CaY3Ag2", "space_group": "Pmc2_1", "property": "optical response and colour of a metal", "method": {"name": "r²SCAN", "program": "dft", "known_error": "In our tests on 21 metals, its reflectance near 633 nm missed the measured one by 4 percentage points in the median, but by 19 to 28 in copper, TiN and AuAl₂, and in an earlier test by 38 in VN."}, "notes": ["The spectrum is that of independent particles, without local fields or spin–orbit coupling. The free electrons' damping isn't calculated, but taken as 0.1 eV. The transitions between bands are smeared by 0.1 eV, and their lifetimes, which would smooth peaks and dips, are left out.", "A reflectance is a flat surface's at normal incidence, and the colour is that of its mirror reflection in daylight. They and ε are means over polarisations. The film is free-standing and has that mean ε, and the sunlight is AM1.5G. The sphere is far smaller than the wavelength, and a value for a range is a mean over photon energy.", "r²SCAN puts the filled d bands of Ag too high, so any transitions from them begin too low, in a true metal by some tenths of an eV.", "The lowest plasmon is taken as the first energy at which ε₁ rises through zero with an ε₂ under 2, or under 5 if that zero is sharp. The strongest peak of energy loss can lie far higher. Over 8 eV ε₁ often grazes zero, so the plasmon can be many eV wide, and another zero could have counted. Its energy hasn't been tested against measurement."], "structure": {"cell": {"a": 5.047, "b": 9.074, "c": 7.298}, "sites": [["Ca", "2a", 0, 0.0717, 0], ["Y", "2a", 0, 0.3324, 0.372], ["Y", "2b", 0.5, 0.1778, 0.6679], ["Y", "2b", 0.5, 0.4313, 0.0418], ["Ag", "2a", 0, 0.3563, 0.7728], ["Ag", "2b", 0.5, 0.1498, 0.2683]], "relaxed_in": "r²SCAN", "starting_structure": "a calculated one from the Alexandria database"}, "values": {"unscreened_plasma_energy_of_free_electrons_eV": 2.01, "least_unscreened_plasma_energy_over_polarisations_eV": 1.47, "polarisation_of_plasmon_and_onset": "along a", "lowest_plasmon_eV": 11.13, "interband_onset_eV": null, "reflectance_percent": {"450 nm": 46, "550 nm": 51, "633 nm": 54, "650 nm": 54}, "permittivity_at_633_nm": {"ε1": -3.6, "ε2": 14}, "interband_ε2": {"0.5 eV": 62, "0.75 eV": 41, "1 eV": 27, "1.25 eV": 22, "1.5 eV": 20, "2 eV": 13, "3 eV": 8.1, "5 eV": 3.7}, "plasmonic_quality_−ε1/ε2_at_633_nm": 0.26, "colour_CIELAB": {"L*": 76, "a*": 1, "b*": 5, "C*": 5}, "sunlight_absorbed_by_an_opaque_piece_percent": 45, "daylight_through_a_10_nm_film_percent": 35, "width_of_hyperbolic_range_eV": 0.0, "absorption_of_a_small_sphere_in_water_um2_per_um3": {"400 to 700 nm": 25, "700 to 1350 nm": 7.0}, "mean_interband_ε2_from_800_to_2500_nm": 32}, "ground_state": {"method": "r²SCAN", "program": "dft", "energy_above_hull_meV_per_atom": 25, "magnetic_order": "none"}, "notes_on_the_results": {"notes": ["The free electrons' plasma energy is 2.01 eV (2.8 along a, 1.5 along b and 1.5 along c). The plasmon is given for light polarised along a, where the crystal conducts best. That polarisation's ε₁ first rises through zero at 2.74 eV, but with an ε₂ of 7.7 that is too damped to count as a plasmon. The lowest zero that is sharp, or has little loss, is the plasmon at 11.13 eV. By axis, the lowest plasmons are: none under 8 eV (a zero at 2.74 eV is too damped) along a, 5.90 eV (a zero at 4.47 eV is too damped) along b and none under 8 eV (a zero at 5.01 eV is too damped) along c.", "Up to 8 eV, the mean ε₂ of the transitions between bands has local peaks of 4.6 at 5.4 eV and 5.7 at 6.7 eV. For light polarised along a, the ε₂ of the transitions between bands is already over 1 at 0.3 eV, the lowest energy that is looked at, so no onset is given. A clear window, in which it stays under 1 just above the plasmon, is looked for only where the plasmon lies under 5 eV.", "Between 0.5 and 5 eV, a small sphere of it in water absorbs with its most prominent peak at 4.68 eV, where its cross-section for each volume is 81 μm² per μm³ and ε is −1.2 + 3.5i for the polarisation that absorbs most. The sphere's plasmon needs ε₁ near −3.5 and a small ε₂.", "From 0.3 eV, the lowest energy that is looked at, to 1.14 eV, ε₁ is negative for one polarisation and positive for another, and that is the widest of several such stretches. But to count as hyperbolic it has to be larger in size than ε₂ in both, and no such range is 0.05 eV wide. Within that stretch it comes nearest at 0.60 eV, where ε is −20 + 49i along a, −13 + 64i along b and 12 + 47i along c."]}, "run_times": {"this_property": ["r²SCAN single point with independent-particle optics (12 atoms, 200 k-points, 100-point k-mesh for the optics, 213 bands, k·p interpolation between the k-points): 3.5 min on 4 vCPUs (AMD EPYC)."]}}